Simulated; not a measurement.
{"formula": "C7H17NaO10", "space_group": "P2_1", "property": "refractive index and optical absorption", "method": {"name": "r²SCAN+rVV10 by independent particles, moved to HSE06's gap, without excitons, local fields, phonons or spin–orbit coupling", "program": "dft", "known_error": "In our tests on 54 crystals with direct gaps over 1.2 eV, it missed the refractive index measured below the gap by 3% on average, while Abbe numbers were about a quarter too high, and absorption near the edge was often only half the measured."}, "notes": ["Local fields would lower the index and the absorption most for light polarised perpendicular to its layers. In our tests on four layered semiconductors, that index less the one within the layers was 0.2 to 0.6 too high, so a large birefringence may be half the real one, and a small one many times too small or of the wrong sign.", "The onsets share the error of HSE06's gap. In our tests on 19 crystals other than halides to which it gave over 6 eV, HSE06 missed the measured gap, mostly an edge of absorption, by 0.65 eV on average, and was usually too narrow.", "Coordinates of k are in the reciprocal axes of the conventional cell.", "The remaining notes are on the crystal's structure and ground state.", "The gap in r²SCAN+rVV10 is typically 20 to 30% too narrow, by our tests."], "caution": "Some of these results are doubtful; see the notes after them.", "values": {"refractive_index_at_long_wavelengths": 1.54, "electronic_permittivity": 2.38, "refractive_index_at_589_nm": 1.55, "refractive_index_at_589_nm_by_polarisation": {"at 21° from a": 1.54, "along b": 1.56, "at 33° from c": 1.57}, "birefringence_at_long_wavelengths": 0.029, "birefringence_at_589_nm": 0.031, "abbe_number": 75, "onset_of_direct_absorption_at_1_per_μm_eV": 6.6, "onset_above_band_gap_eV": 0.07, "onset_of_direct_absorption_at_10_per_μm_eV": 7.87, "direct_absorption_at_589_nm_per_μm": 0, "efficiency_of_an_ideal_solar_cell_0.5_μm_thick_by_direct_absorption_percent": 0.0}, "structure": {"cell": {"a": 6.05, "b": 9.078, "c": 10.442, "beta": 102.52}, "sites": [["Na", "2a", 0.0054, -0.0004, 0.3027], ["H", "2a", -0.0027, 0.8662, 0.7686], ["H", "2a", 0.0356, 0.1528, 0.0923], ["H", "2a", 0.0231, 0.1801, 0.7868], ["H", "2a", 0.0957, 0.3184, 0.4662], ["H", "2a", 0.1996, 0.4725, 0.1224], ["H", "2a", 0.2379, 0.2202, 0.7343], ["H", "2a", 0.2307, 0.7208, 0.5411], ["H", "2a", 0.2377, 0.0411, 0.9372], ["H", "2a", 0.2476, 0.3079, 0.9417], ["H", "2a", 0.3074, 0.5587, 0.2499], ["H", "2a", 0.3624, 0.9246, 0.7765], ["H", "2a", 0.3873, 0.9513, 0.0796], ["H", "2a", 0.3863, 0.2216, 0.271], ["H", "2a", 0.432, 0.7999, 0.3734], ["H", "2a", 0.4169, 0.6766, 0.9709], ["H", "2a", 0.4735, 0.5064, 0.6859], ["H", "2a", 0.4251, 0.3939, 0.424], ["C", "2a", 0.2314, 0.8325, 0.5817], ["C", "2a", 0.2912, 0.0501, 0.0439], ["C", "2a", 0.2936, 0.8198, 0.733], ["C", "2a", 0.3644, 0.0863, 0.5463], ["C", "2a", 0.4025, 0.923, 0.526], ["C", "2a", 0.4399, 0.1861, 0.0781], ["C", "2a", 0.4693, 0.6988, 0.7736], ["O", "2a", 0.0154, 0.8977, 0.5353], ["O", "2a", 0.0988, 0.0541, 0.1017], ["O", "2a", 0.0985, 0.7807, 0.7803], ["O", "2a", 0.1242, 0.2618, 0.7775], ["O", "2a", 0.1615, 0.5254, 0.1962], ["O", "2a", 0.2465, 0.1578, 0.455], ["O", "2a", 0.3116, 0.3164, 0.0365], ["O", "2a", 0.3665, 0.5634, 0.725], ["O", "2a", 0.3696, 0.8977, 0.3884], ["O", "2a", 0.4558, 0.1396, 0.6586]], "relaxed_in": "r²SCAN+rVV10", "starting_structure": "a measured one from the Crystallography Open Database"}, "ground_state": {"method": "r²SCAN+rVV10", "program": "dft", "energy_above_hull_meV_per_atom": 147, "magnetic_order": "none"}, "notes_on_the_results": {"notes": ["Every transition is moved up by 1.34 eV, which makes the least direct gap 6.53 eV, as in HSE06. That is also its band gap.", "The transition across r²SCAN+rVV10's least direct gap, at the zone-boundary point k = (0, 0, 0.5), is forbidden or nearly so: its Kane energy 2|p|²/m is under 0.01 eV. The first transition at that point whose mean Kane energy is 1 eV or more lies 1.37 eV higher.", "Some polarisation reaches 1 per μm at 6.58 eV, but from 6.86 to 7.12 eV none does, and only at 7.28 eV do they all. The first polarisation lies at 50° from c and the last nearly perpendicular to the bc plane, 46° apart. In between, the strongest absorption falls back to 0.44 per μm, at 7.08 eV.", "Up to 14 eV, the mean ε₂, smoothed, has a peak of 1.3 at 8.2 eV.", "A weaker band lies below the main absorption, and the onset at 1 per μm may be either's.", "The remaining notes are on the crystal's structure and ground state.", "Its volume ends 6% smaller than in the measured structure from which it began. The calculation leaves out thermal and zero-point expansion."]}, "run_times": {"this_property": ["HSE06 single point with band energies (70 atoms, 12 k-points, bands at 7 k-points): 87 s on 16 vCPUs (AMD EPYC).", "r²SCAN+rVV10 single point with independent-particle optics, 2 runs (70 atoms, 36 k-points): 45 s (1 k-point for the optics, 105 empty bands) and 8.1 min (150 empty bands) on 16 vCPUs (AMD EPYC).", "Together these used 2.7 vCPU-hours."]}}